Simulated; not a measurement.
{"formula": "Y2NBrCl2", "space_group": "C2/m", "property": "refractive index and optical absorption", "method": {"name": "r²SCAN+rVV10 by independent particles, moved to HSE06's gap, without excitons, local fields, phonons or spin–orbit coupling", "program": "dft", "known_error": "In our tests on 54 crystals with direct gaps over 1.2 eV, it missed the refractive index measured below the gap by 3% on average, while Abbe numbers were about a quarter too high, and absorption near the edge was often only half the measured."}, "notes": ["The onsets share the error of HSE06's gap. In our tests on 150 semiconductors to which it gave 1 to 4 eV, HSE06 missed the measured gap by 0.3 eV on average, and was up to about 1 eV too narrow in ionic ones.", "The remaining notes are on the crystal's structure and ground state.", "The gap of a halide in r²SCAN+rVV10 is typically 25 to 35% too narrow, by our tests."], "caution": "The crystal's structure or ground state is in some doubt; see the notes after the results.", "structure": {"cell": {"a": 16.51, "b": 3.815, "c": 11.035, "beta": 123.2}, "sites": [["Y", "4i", 0.0837, 0, 0.4587], ["Y", "4i", 0.3611, 0, 0.2085], ["N", "4i", 0.0776, 0, 0.6556], ["Br", "4i", 0.2633, 0, 0.3697], ["Cl", "4i", 0.164, 0, 0.0027], ["Cl", "4i", 0.456, 0, 0.7437]], "relaxed_in": "r²SCAN+rVV10", "starting_structure": "a calculated one from the Open Quantum Materials Database"}, "values": {"refractive_index_at_long_wavelengths": 1.99, "electronic_permittivity": 3.95, "refractive_index_at_589_nm": 2.04, "refractive_index_at_589_nm_by_polarisation": {"at 27° from a": 2.02, "along b": 2.04, "at 60° from c": 2.07}, "birefringence_at_long_wavelengths": 0.043, "birefringence_at_589_nm": 0.048, "abbe_number": 25, "onset_of_direct_absorption_at_1_per_μm_eV": 3.48, "onset_above_band_gap_eV": 0.49, "onset_of_direct_absorption_at_10_per_μm_eV": 4.34, "direct_absorption_at_589_nm_per_μm": 0, "efficiency_of_an_ideal_solar_cell_0.5_μm_thick_by_direct_absorption_percent": 0.9}, "ground_state": {"method": "r²SCAN+rVV10", "program": "dft", "energy_above_hull_meV_per_atom": 21, "magnetic_order": "none"}, "notes_on_the_results": {"notes": ["Every transition is moved up by 0.73 eV, which makes the least direct gap 3.42 eV, as in HSE06. The band gap in HSE06 is 2.99 eV, and without phonons nothing is absorbed between the two.", "The transition across r²SCAN+rVV10's least direct gap, at Γ, is weak: its Kane energy 2|p|²/m is 0.05 eV, as a mean over polarisations. The first transition at that point whose mean Kane energy is 1 eV or more lies 2.22 eV higher.", "Some polarisation reaches 1 per μm at 3.44 eV, and each has done so by 4.21 eV. But they don't all reach it at once until 4.78 eV.", "Up to 10 eV, the mean ε₂, smoothed by 0.1 eV, has peaks of 1.1 at 4.4 eV, 4.3 at 6.4 eV and 6.0 at 9.1 eV.", "Sunlight (AM1.5G) offers 1.9 mA/cm² above the band gap of 2.99 eV, of which a film 500 nm thick on a mirror, with no reflection at its front, absorbs 0.4 by direct transitions. With only the radiative loss of a perfect absorber with that gap, a film's efficiency would be 0.9%. With so indirect a gap a real film also absorbs with a phonon's help, as silicon does, and could be far more efficient.", "The remaining notes are on the crystal's structure and ground state.", "The crystal's strongest bonds, judged by their lengths, formed layers before its relaxation, and now form a three-dimensional network."]}, "run_times": {"this_property": ["HSE06 single point with band energies (12 atoms, 36 k-points, bands at 3 k-points): 18 s on 16 vCPUs (Intel Xeon).", "r²SCAN+rVV10 single point with independent-particle optics (12 atoms, 81 k-points, 122 bands, k·p interpolation between the k-points): 52 s on 4 vCPUs (Intel Xeon).", "r²SCAN+rVV10 single point with independent-particle optics (12 atoms, 81 k-points, 1 k-point for the optics, 45 empty bands): 29 s on 4 vCPUs (Intel Xeon).", "Together these used 10 vCPU-minutes."]}}